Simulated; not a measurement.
{"formula": "K2AgSnBr6", "space_group": "I4/m", "property": "plasma frequency and Fermi velocity", "method": {"name": "r²SCAN+rVV10", "program": "The DFT code and BoltzTraP2 26.3.1", "known_error": "In our tests on 28 metals, its plasma frequencies missed the measured ones by 13% in the median and were mostly too high, most of all in the magnets Fe and FeSn, at 1.7 and 2.6 times the measured."}, "notes": ["BoltzTraP2 interpolated the bands from 105 irreducible k-points. The sums over the Fermi surface are at 300 K, without spin–orbit coupling. The plasma frequency is Drude's, unscreened. All electrons are taken to have one mean free path λ, which isn't calculated. Correlations that make electrons heavier are left out."], "caution": "The crystal's structure or ground state is in some doubt; see the notes after the results.", "structure": {"cell": {"a": 7.559, "c": 11.11}, "sites": [["K", "4d", 0, 0.5, 0.25], ["Ag", "2a", 0, 0, 0], ["Sn", "2b", 0, 0, 0.5], ["Br", "4e", 0, 0, 0.251], ["Br", "8h", 0.1857, 0.3126, 0]], "relaxed_in": "r²SCAN+rVV10", "starting_structure": "a calculated one from the Open Quantum Materials Database"}, "values": {"plasma_frequency_eV": 2.03, "rms_fermi_velocity_1e5_m_per_s": 5.46, "resistivity_times_mean_free_path_1e-16_ohm_m2": 65.7, "lowest_plasma_frequency_eV": 1.92, "highest_plasma_frequency_eV": 2.23, "resistivity_times_mean_free_path_along_best_axis_1e-16_ohm_m2": 59.1, "resistivity_times_mean_free_path_along_worst_axis_1e-16_ohm_m2": 69.5}, "ground_state": {"method": "r²SCAN+rVV10", "program": "dft", "energy_above_hull_meV_per_atom": 37, "magnetic_order": "none"}, "notes_on_the_results": {"notes": ["The plasma frequency is 1.92 eV in the ab plane and 2.23 along c, with a root mean square of 2.03. On their own k-mesh, these sums have 0.17 states per eV and atom at the Fermi level.", "The resistivity times λ is 69.5 × 10⁻¹⁶ Ω m² in the ab plane and 59.1 along c, with a harmonic mean of 65.7.", "The remaining notes are on the crystal's structure and ground state.", "In our runs, under 1% of the halogen-rich crystals that began from a measured structure were metals without moments. So the real crystal may distort, split its valences or take moments, and have a gap, though HSE06 seldom opened one in such a metal's own structure."]}, "run_times": {"this_property": ["r²SCAN+rVV10 single point with band energies, 3 runs (10 atoms, 144 k-points): from 9 s (bands at 36 k-points) to 26 s (bands at 320 k-points) on 16 vCPUs (Intel Xeon), summing to 50 s.", "BoltzTraP2, band interpolation and Boltzmann transport, 2 runs (10 atoms, 1 band): 2 s (36 irreducible k-points) and 3 s (105 irreducible k-points) on 4 vCPUs (AMD EPYC).", "Together these used 14 vCPU-minutes."]}}